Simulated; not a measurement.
{"formula": "Mo2C", "space_group": "P-31m", "property": "barrier to an atom's migration", "of": {"atom": "Mo", "mechanism": "vacancy", "path": "the easiest"}, "method": {"name": "r²SCAN in a supercell, on paths from nudged elastic bands in the learned potential PET-MAD", "program": "The DFT code, with UPET 0.3.1 and ASE 3.30 for the paths"}, "notes": ["The barrier is the least energy, above the lowest form of one isolated vacancy, at which the hops that were found join into an endless path. The energy to make the vacancy, its binding to other defects, and zero-point motion are left out.", "The supercell has 54 atoms and repeats every 9.0 Å, with the crystal's lattice held. The vacancy is neutral, since the crystal is a metal.", "The potential's own figures and the size corrections come from structures that the learned potential PET-MAD relaxed and DFT didn't. The potential was trained on r²SCAN.", "Each energy has its own size correction, for the strain between the defect and its periodic copies, which the potential finds in a cell of 324 atoms.", "The search follows a limited number of forms and hops, and can miss a lower path.", "Fixed settings of the search for hops, unless a run says otherwise: BFGS relaxes the defect's forms to 0.015 eV/Å or for 150 steps, whichever comes first. Each hop is first relaxed halfway along, in up to 5 of the roomiest ways past the atoms in between. Only hops that may bear on a barrier, and a few more, get a band, by one of those ways. Another way gets one only if its middle lies below that band's top, so a lower way can be missed. A band starts with 5 to 9 images between its ends, and has springs of 1 eV/Å² and the improved tangent. FIRE moves it to 0.3 eV/Å or for 25 steps, and then, with its top image climbing and looser limits for the others, to 0.04 eV/Å or for 80 steps. A band that passes a resting place is split there. A top image that hasn't settled is then moved on its own, by BFGS. A hop is given up if its ends relax to other places, if over 0.12 eV/Å is left on its top image, or if an atom jumps over 2.2 Å between images. In a larger cell BFGS relaxes each form and saddle to 0.01 eV/Å or for 110 steps, with a saddle kept from moving along its band. Any band still running 120 minutes into the search is stopped, and so is any relaxation at 180 minutes.", "Fixed settings of DFT's correction of a hop: it takes up to 10 quasi-Newton steps, which start from the potential's force constants and move no atom over 0.2 Å. They end once the next is predicted to change the energy by under 0.02 eV, or 0.06 after the last that is allowed, and that change is added. A saddle whose first forces reach 0.15 eV/Å (rms) is also tested by a step off it, if any step is left."], "structure": {"cell": {"a": 5.214, "c": 4.756}, "sites": [["Mo", "6k", 0.3333, 0, 0.2485], ["C", "1a", 0, 0, 0], ["C", "2d", "1/3", "2/3", 0.5]], "relaxed_in": "r²SCAN", "starting_structure": "a calculated one from the Open Quantum Materials Database"}, "values": {"barrier_eV": 2.25, "path_crosses_the_crystal": "along c", "hops_calculated_in_DFT": [{"between": "two Mo sites", "length_Å": 2.93, "saddle_above_the_lowest_form_eV": 2.01}, {"between": "two Mo sites", "length_Å": 2.96, "saddle_above_the_lowest_form_eV": 2.25}, {"between": "two Mo sites", "length_Å": 2.93, "direction": "in the ac plane", "saddle_above_the_lowest_form_eV": 2.6}], "neighbours_of_the_moving_atom": {"at_the_limiting_saddle": "3 C at 2.05 to 2.40 Å and 5 Mo at 2.57 to 2.96 Å", "nearest_other_atom_there": "C at 2.59 Å", "nearest_C_there_had_they_not_moved": "1.97 to 2.56 Å", "nearest_C_when_it_is_on_its_lattice_site": "3 at 2.11 Å"}, "size_correction_in_the_barrier_eV": 0.0, "by_the_learned_potential_alone": {"barrier_eV": 2.28, "energies_along_the_limiting_hop_without_size_correction_eV": [0.0, 0.74, 1.89, 2.28, 1.94, 0.77, 0.01], "limiting_hop_bows_by_Å": 0.5}}, "ground_state": {"method": "r²SCAN", "program": "dft", "energy_above_hull_meV_per_atom": 19, "magnetic_order": "none"}, "notes_on_the_results": {"notes": ["On the potential's vacancy and saddle, r²SCAN found forces of 0.21 eV/Å (rms). Relaxing them in r²SCAN moved atoms by up to 0.25 Å. That took 1 step for the vacancy and 5 steps for the saddle.", "Of 10 candidate hops, the potential has a finished band for 5. With no correction for the cell's size, it has the limiting hop's top at 2.28 eV. The lowest hops that this calculation left to the potential are one of 3.01 Å along ⟨1 −1 0⟩, with its top at 3.00 eV; another of 3.01 Å along ⟨1 −1 0⟩, at 3.13 eV. Those with no finished band include one of 2.96 Å in the ac plane, whose roughly relaxed middle lies at 5.00 eV.", "Joining hops into one network in all three directions takes 2.60 eV, by a calculation that rests partly on structures which only the potential relaxed.", "In the supercell the potential has 2.28 eV for the saddle that limits its own easiest path, and on the same structures, with no atom moved, a second potential, PET-OMat, has 2.20 eV.", "The remaining notes are on the crystal's structure and ground state.", "The crystal lies 19 meV per atom above another structure of this formula, one from the Materials Project in space group Pbcn."]}, "run_times": {"this_property": ["The learned potential PET-MAD, relaxations and nudged elastic bands for a vacancy's hops, then single points of the smaller cell in PET-OMat (53 atoms, at least 5 paths, minima and saddles relaxed again with 323 atoms): 2.4 min on 16 vCPUs (AMD EPYC).", "The learned potential PET-MAD, finite-difference Hessian to precondition DFT's steps, 4 runs (53 atoms): 27 to 28 s each on 4 vCPUs (Intel Xeon), summing to 1.8 min.", "r²SCAN single point, 17 runs (53 atoms, 5×5×5 k-mesh): 47 s to 2.8 min each on 16 vCPUs (AMD EPYC), summing to 34 min.", "Together these used 9.8 vCPU-hours."]}}